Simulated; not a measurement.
{"formula": "RbFeMo2O8", "space_group": "P-3m1", "property": "relaxed structure and ground state", "method": {"name": "rVV10", "program": "VASP 6.6.1", "in_general": "The crystal is relaxed with density functional theory in VASP, a plane-wave PAW code, using rVV10, a nonlocal van der Waals functional, with spin. DFT starts from a learned potential's guess (PET-MAD or PET-OMat) where that lies near the starting structure, and from the starting structure too where the guess goes far. A few collinear magnetic orders are tried wherever a moment survives, and the relaxation keeps the starting symmetry unless such an order lowers it. All this is at 0 K, for perfectly ordered crystals, without zero-point energy, spin–orbit coupling or a Hubbard U. VASP gives the energies, forces and stresses, and our own optimiser moves the atoms and the cell, with the stress corrected for the finite cutoff.", "caveats": ["This functional's exchange is a GGA's, which makes a magnetic insulator's gap far too narrow, or closes it. In our test rev-vdW-DF2 gave NiCl₂ 1.0 eV, where HSE06 gave 4.2."]}, "notes": ["This functional's exchange is a GGA's, which makes a magnetic insulator's gap far too narrow, or closes it. In our test rev-vdW-DF2 gave NiCl₂ 1.0 eV, where HSE06 gave 4.2."], "caution": "Some of these results are doubtful; see the notes after them.", "structure": {"cell": {"a": 5.751, "c": 7.359}, "sites": [["Rb", "1a", 0, 0, 0], ["Fe", "1b", 0, 0, 0.5], ["Mo", "2d", "1/3", "2/3", 0.2604], ["O", "2d", "1/3", "2/3", 0.0228], ["O", "6i", 0.1617, 0.8383, 0.3376]], "relaxed_in": "rVV10", "starting_structure": "a calculated one from the Materials Project", "before_relaxation": {"space_group": "P-3m1", "cell": {"a": 5.788, "c": 7.877}, "sites": [["Rb", "1a", 0, 0, 0], ["Fe", "1b", 0, 0, 0.5], ["Mo", "2d", "1/3", "2/3", 0.2791], ["O", "2d", "1/3", "2/3", 0.0568], ["O", "6i", 0.1614, 0.8386, 0.3486]]}}, "values": {"volume_Å3_per_atom": 17.57, "density_g_per_cm3": 3.63, "formation_energy_eV_per_atom": -2.016, "band_gap_eV": 1.03, "least_direct_gap_eV": 1.06, "magnetic_order": "antiferromagnetic", "net_spin_moment_μB_per_formula_unit": 0.0, "largest_atomic_spin_moment_μB": 3.76}, "notes_on_the_results": {"notes": ["Relaxed RbFeMo₂O₈: space group P-3m1, 12 atoms in the primitive cell, 17.57 Å³ per atom, 3.63 g/cm³", "Neighbours: Rb has 12 O (6 at 2.96 and 6 at 3.32 Å). Fe has 6 O at 2.01 Å [FeO₆ octahedron]. Mo has 4 O (1 at 1.75 and 3 at 1.80 Å) [MoO₄ tetrahedron]. O1 has 1 Mo at 1.75 Å and 3 Rb at 3.32 Å. O2 has 1 Mo at 1.80 Å, 1 Fe at 2.01 Å (Mo–O–Fe 162°) and 1 Rb at 2.96 Å. The shortest Rb–Fe distance is 3.68 Å, Fe–Mo 3.76 Å and Rb–Mo 3.83 Å.", "Formation energy: −2.016 eV per atom, from bcc Rb (space group Im-3m), ferromagnetic bcc Fe (space group Im-3m), bcc Mo (space group Im-3m) and O₂ molecules.", "Magnetism: antiferromagnetic, with no net moment. Spins are opposed in 2/3 of the Fe–Fe pairs at 5.75 Å and in none at 7.36 Å. The spins form alternating (100) layers, 5.0 Å apart. The moments within atomic spheres, whose radii are about 0.4 of each atom's shortest bond and so grow with it, are Fe ±3.76, O2 ±0.07 μB.", "This is the lowest state found from five collinear starts. On the structure relaxed from parallel spins, rougher runs with fewer k-points give the states these energies in meV per Fe, by the share of Fe–Fe pairs that are opposed: this order (2/3 at 5.75 Å and none at 7.36 Å), −17.7; 2/3 at 5.75 Å and all at 7.36 Å, −10.8; parallel, 0; none at 5.75 Å and all at 7.36 Å, +3.3. With the full k-points, and relaxed only where that promised a gain, this state lies 16.0 meV per Fe below parallel spins. Relaxing this order promised next to no gain, so its structure is the one to which the parallel start relaxed. The list leaves out the state without moments, which lies at +942.", "By our own fit to the orders' energies, the Fe–Fe pairs at 5.75 Å favour opposed spins, yet this order has 1/3 of them parallel. So a non-collinear order, which this search leaves out, is likely to be lower.", "Band gap (rVV10): 1.03 eV, indirect. The least direct gap is 1.06 eV. That is in the zone of the magnetic cell, which is twice as large as the crystal's primitive cell and folds its bands."]}, "run_times": {"this_calculation": ["VASP, rVV10 single point, 7 runs (12 atoms): from 47 s (48 k-points, light settings) to 3.6 min (144 k-points, spin-polarised) on 16 vCPUs, summing to 13 min.", "VASP, rVV10 single point, 4 runs (24 atoms, spin-polarised): from 2.3 min (32 k-points, light settings) to 14 min (72 k-points) on 32 vCPUs (AMD EPYC), summing to 30 min.", "The learned potential PET-OMat, finite-difference Hessian to precondition DFT's relaxation, 3 runs (12 atoms): 8 to 10 s each on 4 vCPUs (Intel Xeon), summing to 27 s.", "VASP, rVV10 relaxation, 3 runs (12 atoms): from 4.8 min (108 k-points, 3 steps) to 7.5 min (48 k-points, spin-polarised, 5 steps) on 16 vCPUs (AMD EPYC), summing to 18 min.", "VASP, rVV10 single point with band energies (24 atoms, 72 k-points, bands at 104 k-points, spin-polarised): 70 min on 32 vCPUs (AMD EPYC).", "Together these used 61 vCPU-hours."]}}